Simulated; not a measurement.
{"formula": "ZnIn2Te4", "space_group": "I-4", "property": "refractive index and optical absorption", "method": {"name": "r²SCAN+rVV10 by independent particles, moved to HSE06's gap, without excitons, local fields, phonons or spin–orbit coupling", "program": "dft", "known_error": "In our tests on 54 crystals with direct gaps over 1.2 eV, it missed the refractive index measured below the gap by 3% on average, while Abbe numbers were about a quarter too high, and absorption near the edge was often only half the measured."}, "notes": ["If p, d or f levels of Te form a band edge, spin–orbit coupling mixes them, which can shrink the spread between polarisations.", "The onsets share the error of HSE06's gap. In our tests on 150 semiconductors to which it gave 1 to 4 eV, HSE06 missed the measured gap by 0.3 eV on average, and was up to about 1 eV too narrow in ionic ones.", "The remaining notes are on the crystal's structure and ground state.", "The gap in r²SCAN+rVV10 is typically 20 to 30% too narrow, by our tests.", "With spin–orbit coupling a gap in r²SCAN+rVV10 is usually too narrow, so it needn't be nearer the real one than the gap without."], "caution": "Some of these results are doubtful; see the notes after them.", "structure": {"cell": {"a": 6.155, "c": 12.347}, "sites": [["Zn", "2a", 0, 0, 0], ["In", "2b", 0, 0, 0.5], ["In", "2c", 0, 0.5, 0.25], ["Te", "8g", 0.2133, 0.2648, 0.8677]], "relaxed_in": "r²SCAN+rVV10", "starting_structure": "a calculated one from the Materials Project"}, "values": {"refractive_index_at_long_wavelengths": 2.94, "electronic_permittivity": 8.62, "refractive_index_at_589_nm": 3.48, "refractive_index_at_589_nm_by_polarisation": {"across c": 3.51, "along c": 3.44}, "birefringence_at_long_wavelengths": 0.056, "birefringence_at_589_nm": 0.067, "abbe_number": null, "onset_of_direct_absorption_at_1_per_μm_eV": 1.79, "onset_above_band_gap_eV": 0.06, "onset_of_direct_absorption_at_10_per_μm_eV": 2.51, "direct_absorption_at_589_nm_per_μm": 3.5, "efficiency_of_an_ideal_solar_cell_0.5_μm_thick_by_direct_absorption_percent": 26.0}, "ground_state": {"method": "r²SCAN+rVV10", "program": "dft", "energy_above_hull_meV_per_atom": 0, "magnetic_order": "none"}, "notes_on_the_results": {"notes": ["Every transition is moved up by 0.36 eV, which makes the least direct gap 1.73 eV, as in HSE06. That is also its band gap.", "The transition across r²SCAN+rVV10's least direct gap, at Γ, is allowed: its Kane energy 2|p|²/m is 6.7 eV, as a mean over polarisations (10 across c and 0.00 along c). That is summed over the 2 transitions within about 0.03 eV of the lowest. Another strong transition lies only 0.08 eV higher, and isn't counted.", "Some polarisation reaches 1 per μm at 1.76 eV, and at 1.84 eV all of them do, a spread of 0.08 eV. By axis, it is first reached at 1.76 eV across c and 1.84 eV along c.", "Up to 9 eV, the mean ε₂, smoothed, has peaks of 11 at 2.9 eV and 14 at 4.6 eV.", "Light of 589 nm lies above the direct gap, so the index there is the real part of a complex one, which we haven't tested and which can change fast with the wavelength. The mean index rises by 0.5825 from 656 to 486 nm, for an Abbe number of 4.3, which doesn't count, since the crystal absorbs at or near those wavelengths.", "Sunlight (AM1.5G) offers 21.7 mA/cm² above the band gap of 1.73 eV, of which a film 500 nm thick on a mirror, with no reflection at its front, absorbs 19.8. With only the radiative loss of a perfect absorber with that gap, a film's efficiency would be 26.0%.", "Spin–orbit coupling, which is left out, narrows the least direct gap by 0.31 eV, and may move the onsets by as much. The absorption at 589 nm could then be much stronger. A solar cell's efficiency could be far from this one."]}, "run_times": {"this_property": ["HSE06 single point with band energies (7 atoms, 75 k-points, bands at 3 k-points): 1.8 min on 16 vCPUs (AMD EPYC).", "r²SCAN+rVV10 single point with independent-particle optics, 2 runs (7 atoms, 75 k-points): 36 s (1 k-point for the optics, 13 empty bands) and 84 s (41 empty bands) on 4 vCPUs.", "Together these used 37 vCPU-minutes."]}}